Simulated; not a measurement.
{"formula": "Na2SO3", "space_group": "P-3", "property": "relaxed structure and ground state", "method": {"name": "r²SCANh", "program": "dft", "in_general": "The crystal is relaxed with density functional theory in a plane-wave PAW code, using r²SCANh, a hybrid of r²SCAN with a tenth of exact exchange, with spin. DFT starts from a learned potential's guess (PET-MAD or PET-OMat) where that lies near the starting structure, and from the starting structure too where the guess goes far. A few collinear magnetic orders are tried wherever a moment survives, and the relaxation keeps the starting symmetry unless such an order lowers it. All this is at 0 K, for perfectly ordered crystals, without zero-point energy, spin–orbit coupling, a Hubbard U or long-range dispersion forces. Here r²SCAN relaxes each crystal first and searches its magnetic orders. r²SCANh then relaxes it again on a coarser k-mesh, and its energy is corrected to the usual mesh by the change that r²SCAN shows between the two. That leaves an error of about 2 meV per atom in an insulator, and up to 20 in a metal. Where both functionals give a crystal no moments and a gap of over 0.15 eV, and r²SCAN shows that the coarser mesh displaces its structure, that is corrected in the same way."}, "values": {"volume_Å3_per_atom": 12.88, "density_g_per_cm3": 2.71, "formation_energy_eV_per_atom": -1.819, "band_gap_eV": 6.26, "least_direct_gap_eV": 6.54, "magnetic_order": "none"}, "structure": {"cell": {"a": 5.436, "c": 6.04}, "sites": [["Na", "1a", 0, 0, 0], ["Na", "1b", 0, 0, 0.5], ["Na", "2d", "1/3", "2/3", 0.1603], ["S", "2d", "1/3", "2/3", 0.6644], ["O", "6g", 0.1218, 0.3814, 0.7668]], "relaxed_in": "r²SCANh", "starting_structure": "a calculated one from the Materials Project", "before_relaxation": {"space_group": "P-3", "cell": {"a": 5.523, "c": 6.199}, "sites": [["Na", "1a", 0, 0, 0], ["Na", "1b", 0, 0, 0.5], ["Na", "2d", "1/3", "2/3", 0.1659], ["S", "2d", "1/3", "2/3", 0.6649], ["O", "6g", 0.1208, 0.3823, 0.7652]]}}, "notes_on_the_results": {"notes": ["Relaxed Na₂SO₃: space group P-3, 12 atoms in the primitive cell, 12.88 Å³ per atom, 2.71 g/cm³", "Neighbours: Na1 has 6 O at 2.31 Å [NaO₆ octahedron, angles 87 to 93°]. Na2 has 6 O at 2.44 Å [NaO₆ octahedron, angles 81 to 99°]. Na3 has 6 O (3 at 2.39 and 3 at 2.76 Å) and 2 S at 3.00 and 3.04 Å [3 more O at 3.13 Å]. S has 3 O at 1.53 Å and 2 Na at 3.00 and 3.04 Å. O has 1 S at 1.53 Å and 4 Na (3 at 2.31 to 2.44 and 1 at 2.76 Å). The shortest Na–Na distance is 3.02 Å.", "Formation energy: −1.819 eV per atom, from bcc Na (space group Im-3m), orthorhombic S₈ (space group Fddd) and O₂ molecules.", "Magnetism: no moments.", "r²SCAN had relaxed the crystal to 12.97 Å³ per atom.", "Band gap (r²SCANh): 6.26 eV, indirect, from A to a point near k = (0.33, 0.33, 0.13). The least direct gap is 6.54 eV, at a point near k = (0.29, 0.29, 0.17). On this structure r²SCAN's gap is 5.44 eV, and its least direct gap is 5.71 eV. Here k is in the reciprocal axes of the conventional cell."]}, "run_times": {"this_calculation": ["r²SCAN single point, 4 runs (12 atoms): from 3 s (18 k-points) to 15 s (294 k-points) on 4 vCPUs, summing to 36 s.", "r²SCAN relaxation (12 atoms, 72 k-points, 6 steps): 12 s on 4 vCPUs (Intel Xeon).", "r²SCANh relaxation (12 atoms, 18 k-points, 6 steps): 15 s on 16 vCPUs (Intel Xeon).", "r²SCAN single point with band energies, 3 runs (12 atoms, 72 k-points): from 7 s (bands at 15 k-points) to 8 s (bands at 40 k-points) on 4 vCPUs, summing to 23 s.", "r²SCANh single point with band energies (12 atoms, 36 k-points, bands at 3 k-points): 8 s on 16 vCPUs (AMD EPYC).", "Together these used 11 vCPU-minutes."]}}